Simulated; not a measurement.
{"formula": "C9H10ClCuNO3P", "space_group": "P-1", "property": "orbital make-up of the electronic states", "method": {"name": "r²SCAN+rVV10, with Löwdin's projections of the states", "program": "our DFT code", "known_error": "In our tests on 61 crystals, our DFT code and VASP agreed within 0.05 eV on a centre and 1 point on a share nine times in ten, but another choice of orbitals often changes a share by 10 to 60% of itself, and typically moves a centre by 0.1 eV, or by 0.3 for an early metal's d and 0.7 for a metal's p."}, "notes": ["Our DFT code projects the states on free atoms' orbitals, made orthogonal by Löwdin's method, and our own script averages over energy, so counts and shares are approximate.", "A shell's centre is the mean energy of the middle 80% of its filled states, over all its element's atoms, and its marks are the means around their 10% and 90% points. Its count includes its share of the bonds, so a formally empty shell has one too.", "What a shell has below the lowest energy that is counted, as in the 2s bands of N, O and F, is left out, so its count can be short.", "Energies are from the valence-band top, and states are counted down to −12 eV. A shell may have gaps between its marks, so its centre is a mean and needn't be a level. Weight in a distant band can pull a mark far out, and the centre too.", "The shares of the highest filled and the lowest empty state are means over any states that are degenerate with them. Those within 0.3 eV can differ, since a flatter band nearby can outweigh that state.", "The rest of the states lies in shells that aren't named, such as most elements' outer s, or in no orbital, as between the atoms. Most metals' empty p shells aren't projected on, so their neighbours' counts and shares take in part of that weight.", "The remaining notes are on the crystal's structure and ground state.", "r²SCAN+rVV10 puts Cu's and Ag's filled d levels too high, so such a compound's gap is typically 0.6 to 1.1 eV too narrow, and can close."], "values": {"filled_shells": {"N 2p": {"electrons_per_atom": 3.7, "centre_eV": -5.04, "lower_mark_eV": -7.5, "upper_mark_eV": -3.5}, "H 1s": {"electrons_per_atom": 0.6, "centre_eV": -6.15, "lower_mark_eV": -9.6, "upper_mark_eV": -3.3}, "Cu 3d": {"electrons_per_atom": 9.7, "centre_eV": -1.05, "lower_mark_eV": -3.3, "upper_mark_eV": -0.2}, "C 2p": {"electrons_per_atom": 2.7, "centre_eV": -5.7, "lower_mark_eV": -9.4, "upper_mark_eV": -2.1}, "P 3p": {"electrons_per_atom": 3.1, "centre_eV": -3.42, "lower_mark_eV": -7.8, "upper_mark_eV": -0.7}, "O 2p": {"electrons_per_atom": 4.4, "centre_eV": -4.77, "lower_mark_eV": -8.7, "upper_mark_eV": -1.7}, "Cl 3p": {"electrons_per_atom": 5.6, "centre_eV": -2.76, "lower_mark_eV": -4.1, "upper_mark_eV": -0.5}}, "shares_within_0.3_eV_of_the_valence_band_top_percent": {"Cu 3d": 57, "Cl 3p": 19, "C 2p": 10, "P 3p": 6, "O 2p": 3, "N 2p": 1, "the rest": 5}, "shares_within_0.3_eV_of_the_conduction_band_bottom_percent": {"C 2p": 62, "P 3p": 18, "O 2p": 9, "Cu 3d": 2, "H 1s": 1, "Cl 3p": 1, "the rest": 7}, "shares_of_the_highest_filled_state_percent": {"Cu 3d": 55, "Cl 3p": 19, "C 2p": 9, "P 3p": 7, "O 2p": 2, "N 2p": 1, "the rest": 7}, "shares_of_the_lowest_empty_state_percent": {"C 2p": 61, "P 3p": 19, "O 2p": 9, "Cu 3d": 2, "H 1s": 1, "the rest": 7}}, "structure": {"cell": {"a": 7.13, "b": 7.289, "c": 11.796, "alpha": 78.41, "beta": 86.89, "gamma": 68.19}, "sites": [["N", "2i", 0.0793, 0.2399, 0.4955], ["H", "2i", 0.1144, 0.4821, 0.7389], ["H", "2i", 0.1215, 0.6969, 0.3003], ["H", "2i", 0.1225, 0.8901, 0.8833], ["H", "2i", 0.1351, 0.2511, 0.049], ["H", "2i", 0.2182, 0.4448, 0.2754], ["H", "2i", 0.2345, 0.6618, 0.705], ["H", "2i", 0.2831, -0.0152, 0.3287], ["H", "2i", 0.3147, 0.448, 0.6381], ["H", "2i", 0.3582, 0.5213, 0.3645], ["H", "2i", 0.3446, 0.3519, 0.903], ["Cu", "2i", 0.3102, 0.0645, 0.59], ["C", "2i", 0.0398, 0.6711, 0.5775], ["C", "2i", 0.1842, 0.5591, 0.6705], ["C", "2i", 0.2578, 0.5692, 0.2895], ["C", "2i", 0.2625, 0.704, 0.0925], ["C", "2i", 0.282, 0.8634, 0.8901], ["C", "2i", 0.292, 0.216, 0.0712], ["C", "2i", 0.3595, 0.112, 0.1829], ["C", "2i", 0.3821, 0.7654, 0.9957], ["C", "2i", 0.4129, 0.2731, 0.9872], ["P", "2i", 0.3902, 0.9549, 0.7696], ["O", "2i", 0.0871, 0.7223, 0.0841], ["O", "2i", 0.2213, 0.0667, 0.2531], ["O", "2i", 0.3689, 0.6267, 0.1926], ["Cl", "2i", 0.4283, 0.8028, 0.4796]], "relaxed_in": "r²SCAN+rVV10", "starting_structure": "a measured one from the Crystallography Open Database"}, "ground_state": {"method": "r²SCAN+rVV10", "program": "our DFT code", "energy_above_hull_meV_per_atom": 311, "magnetic_order": "none"}, "notes_on_the_results": {"notes": ["The remaining notes are on the crystal's structure and ground state.", "Its volume ends 6% smaller than in the measured structure from which it began. The calculation leaves out thermal and zero-point expansion."]}, "run_times": {"this_property": ["Our DFT code, r²SCAN+rVV10 single point with density of states (52 atoms, 48 k-points, 405-point k-mesh for the density of states): 2.6 min on 16 vCPUs (Intel Xeon)."]}}